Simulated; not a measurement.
{"series": "Ions by the loss of Me from MMe2(CH2tBu), in the gas", "what_changes": "the central atom, M", "about": "These values are gathered from the members' own records, and the series may have further members that aren't given here. A pair of members is compared in the methods that have both. The methods disagree on it if two put it in opposite orders, each by more than any stated margin, and it's otherwise too close to tell if one is within that margin. Signs are counted likewise. A percentage is null where the mean size is within the margin. Agreement between methods doesn't show that they're right.", "quantities": [{"quantity": "the threshold at 0 K of dissociative attachment, with the electron on what is lost, in eV", "methods_and_checks": ["A threshold is the least energy that an electron has to bring for the parts at rest, with no barrier or resonance calculated, and a negative one means that the step gives out energy. Single points in PySCF, in a triple-zeta basis with diffuse functions (quadruple zeta for CCSD(T)), on ωB97X-D3(BJ) structures, with a shared spin–orbit shift and, unless the value is vertical, zero-point energy. A member may never have been made. Each ion has the lowest form that any start reached. Other isomers weren't searched for, and may lie lower. Thresholds of attachment aren't checked against measurements."], "members": [{"member": "e⁻ + BMe2(CH2tBu) → BMe(CH2tBu) + CH3⁻", "ωB97M-V": 4.32, "PBE0-D3(BJ)": 4.23, "r²SCAN-D4": 4.07, "B2GP-PLYP-D3(BJ)": 4.25, "CCSD(T)": 4.23}, {"member": "e⁻ + AlMe2(CH2tBu) → AlMe(CH2tBu) + CH3⁻", "ωB97M-V": 3.58, "PBE0-D3(BJ)": 3.42, "r²SCAN-D4": 3.36, "B2GP-PLYP-D3(BJ)": 3.48, "CCSD(T)": 3.47}, {"member": "e⁻ + GaMe2(CH2tBu) → GaMe(CH2tBu) + CH3⁻", "ωB97M-V": 3.17, "PBE0-D3(BJ)": 3.16, "r²SCAN-D4": 3.08, "B2GP-PLYP-D3(BJ)": 3.2}, {"member": "e⁻ + InMe2(CH2tBu) → InMe(CH2tBu) + CH3⁻", "ωB97M-V": 2.7, "PBE0-D3(BJ)": 2.68, "r²SCAN-D4": 2.55, "B2GP-PLYP-D3(BJ)": 2.68}], "agreement": {"margin": 0.05, "all methods": {"on_each_member's_sign": {"agree": 4, "disagree": 0}, "on_each_pair's_order": {"agree": 6, "disagree": 0}}, "PBE0-D3(BJ) against ωB97M-V": {"on_each_member's_sign": {"agree": 4, "disagree": 0}, "on_each_pair's_order": {"agree": 6, "disagree": 0}, "mean_difference": -0.07, "mean_absolute_difference_as_percent_of_the_mean_size": 2.0, "mean_absolute_difference_in_changes_between_members_as_percent_of_their_mean_size": 9.9}, "r²SCAN-D4 against ωB97M-V": {"on_each_member's_sign": {"agree": 4, "disagree": 0}, "on_each_pair's_order": {"agree": 6, "disagree": 0}, "mean_difference": -0.178, "mean_absolute_difference_as_percent_of_the_mean_size": 5.2, "mean_absolute_difference_in_changes_between_members_as_percent_of_their_mean_size": 10.4}, "B2GP-PLYP-D3(BJ) against ωB97M-V": {"on_each_member's_sign": {"agree": 4, "disagree": 0}, "on_each_pair's_order": {"agree": 6, "disagree": 0}, "mean_difference": -0.04, "mean_absolute_difference_as_percent_of_the_mean_size": 1.6, "mean_absolute_difference_in_changes_between_members_as_percent_of_their_mean_size": 8.3}, "CCSD(T) against ωB97M-V": {"on_each_member's_sign": {"agree": 2, "disagree": 0}, "on_each_pair's_order": {"agree": 1, "disagree": 0}, "mean_difference": -0.1, "mean_absolute_difference_as_percent_of_the_mean_size": 2.5, "mean_absolute_difference_in_changes_between_members_as_percent_of_their_mean_size": 2.7}}}, {"quantity": "the threshold at 0 K of dissociative ionisation, in eV", "methods_and_checks": ["A threshold is the least energy that an electron has to bring for the parts at rest, with no barrier or resonance calculated, and a negative one means that the step gives out energy. Single points in PySCF, in a triple-zeta basis with diffuse functions (quadruple zeta for CCSD(T)), on ωB97X-D3(BJ) structures, with a shared spin–orbit shift and, unless the value is vertical, zero-point energy. A member may never have been made. Each ion has the lowest form that any start reached. Other isomers weren't searched for, and may lie lower. The check that follows covers only the members that are marked as within it. On 16 measured thresholds of dissociative ionisation (of halomethanes, three hydrides and three carbonyls), ωB97M-V is off by a mean of 0.25 eV (2.1%), which passes the limit of 3% that was set beforehand, as do its trends."], "members": [{"member": "e⁻ + BMe2(CH2tBu) → BMe(CH2tBu)⁺ + CH3 + 2 e⁻", "ωB97M-V": 10.0, "PBE0-D3(BJ)": 9.96, "r²SCAN-D4": 9.79, "B2GP-PLYP-D3(BJ)": 9.93, "CCSD(T)": 10.1}, {"member": "e⁻ + AlMe2(CH2tBu) → AlMe(CH2tBu)⁺ + CH3 + 2 e⁻", "ωB97M-V": 9.2, "PBE0-D3(BJ)": 9.1, "r²SCAN-D4": 9.03, "B2GP-PLYP-D3(BJ)": 9.17, "CCSD(T)": 9.31}, {"member": "e⁻ + GaMe2(CH2tBu) → GaMe(CH2tBu)⁺ + CH3 + 2 e⁻", "ωB97M-V": 8.81, "PBE0-D3(BJ)": 8.69, "r²SCAN-D4": 8.62, "B2GP-PLYP-D3(BJ)": 8.72}, {"member": "e⁻ + InMe2(CH2tBu) → InMe(CH2tBu)⁺ + CH3 + 2 e⁻", "ωB97M-V": 8.28, "PBE0-D3(BJ)": 8.1, "r²SCAN-D4": 7.99, "B2GP-PLYP-D3(BJ)": 8.11}], "agreement": {"margin": 0.05, "all methods": {"on_each_member's_sign": {"agree": 4, "disagree": 0}, "on_each_pair's_order": {"agree": 6, "disagree": 0}}, "PBE0-D3(BJ) against ωB97M-V": {"on_each_member's_sign": {"agree": 4, "disagree": 0}, "on_each_pair's_order": {"agree": 6, "disagree": 0}, "mean_difference": -0.11, "mean_absolute_difference_as_percent_of_the_mean_size": 1.2, "mean_absolute_difference_in_changes_between_members_as_percent_of_their_mean_size": 7.9}, "r²SCAN-D4 against ωB97M-V": {"on_each_member's_sign": {"agree": 4, "disagree": 0}, "on_each_pair's_order": {"agree": 6, "disagree": 0}, "mean_difference": -0.215, "mean_absolute_difference_as_percent_of_the_mean_size": 2.4, "mean_absolute_difference_in_changes_between_members_as_percent_of_their_mean_size": 6.8}, "B2GP-PLYP-D3(BJ) against ωB97M-V": {"on_each_member's_sign": {"agree": 4, "disagree": 0}, "on_each_pair's_order": {"agree": 6, "disagree": 0}, "mean_difference": -0.09, "mean_absolute_difference_as_percent_of_the_mean_size": 1.0, "mean_absolute_difference_in_changes_between_members_as_percent_of_their_mean_size": 7.9}, "CCSD(T) against ωB97M-V": {"on_each_member's_sign": {"agree": 2, "disagree": 0}, "on_each_pair's_order": {"agree": 1, "disagree": 0}, "mean_difference": 0.105, "mean_absolute_difference_as_percent_of_the_mean_size": 1.1, "mean_absolute_difference_in_changes_between_members_as_percent_of_their_mean_size": 1.3}}}, {"quantity": "the threshold at 0 K of dissociative attachment, with the electron on what remains, in eV", "methods_and_checks": ["A threshold is the least energy that an electron has to bring for the parts at rest, with no barrier or resonance calculated, and a negative one means that the step gives out energy. Single points in PySCF, in a triple-zeta basis with diffuse functions (quadruple zeta for CCSD(T)), on ωB97X-D3(BJ) structures, with a shared spin–orbit shift and, unless the value is vertical, zero-point energy. A member may never have been made. Each ion has the lowest form that any start reached. Other isomers weren't searched for, and may lie lower. Thresholds of attachment aren't checked against measurements."], "members": [{"member": "e⁻ + BMe2(CH2tBu) → BMe(CH2tBu)⁻ + CH3", "ωB97M-V": 4.15, "PBE0-D3(BJ)": 4.12, "r²SCAN-D4": 3.92, "B2GP-PLYP-D3(BJ)": 4.1, "CCSD(T)": 3.99}, {"member": "e⁻ + AlMe2(CH2tBu) → AlMe(CH2tBu)⁻ + CH3", "ωB97M-V": 2.6, "PBE0-D3(BJ)": 2.49, "r²SCAN-D4": 2.4, "B2GP-PLYP-D3(BJ)": 2.54, "CCSD(T)": 2.44}, {"member": "e⁻ + GaMe2(CH2tBu) → GaMe(CH2tBu)⁻ + CH3", "ωB97M-V": 2.13, "PBE0-D3(BJ)": 2.11, "r²SCAN-D4": 1.95, "B2GP-PLYP-D3(BJ)": 2.12}, {"member": "e⁻ + InMe2(CH2tBu) → InMe(CH2tBu)⁻ + CH3", "ωB97M-V": 1.42, "PBE0-D3(BJ)": 1.35, "r²SCAN-D4": 1.15, "B2GP-PLYP-D3(BJ)": 1.31}], "agreement": {"margin": 0.05, "all methods": {"on_each_member's_sign": {"agree": 4, "disagree": 0}, "on_each_pair's_order": {"agree": 6, "disagree": 0}}, "PBE0-D3(BJ) against ωB97M-V": {"on_each_member's_sign": {"agree": 4, "disagree": 0}, "on_each_pair's_order": {"agree": 6, "disagree": 0}, "mean_difference": -0.0575, "mean_absolute_difference_as_percent_of_the_mean_size": 2.2, "mean_absolute_difference_in_changes_between_members_as_percent_of_their_mean_size": 3.6}, "r²SCAN-D4 against ωB97M-V": {"on_each_member's_sign": {"agree": 4, "disagree": 0}, "on_each_pair's_order": {"agree": 6, "disagree": 0}, "mean_difference": -0.22, "mean_absolute_difference_as_percent_of_the_mean_size": 8.5, "mean_absolute_difference_in_changes_between_members_as_percent_of_their_mean_size": 3.5}, "B2GP-PLYP-D3(BJ) against ωB97M-V": {"on_each_member's_sign": {"agree": 4, "disagree": 0}, "on_each_pair's_order": {"agree": 6, "disagree": 0}, "mean_difference": -0.0575, "mean_absolute_difference_as_percent_of_the_mean_size": 2.2, "mean_absolute_difference_in_changes_between_members_as_percent_of_their_mean_size": 3.6}, "CCSD(T) against ωB97M-V": {"on_each_member's_sign": {"agree": 2, "disagree": 0}, "on_each_pair's_order": {"agree": 1, "disagree": 0}, "mean_difference": -0.16, "mean_absolute_difference_as_percent_of_the_mean_size": 4.7, "mean_absolute_difference_in_changes_between_members_as_percent_of_their_mean_size": 0.0}}}]}